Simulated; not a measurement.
{"formula": "SrMgF4", "space_group": "Cmc2_1", "property": "Seebeck coefficient against doping and temperature", "of": {"carriers": "electrons"}, "method": {"name": "Boltzmann equation at a constant relaxation time, on HSE06's bands with spin–orbit coupling, as our own script fitted them to its levels and r²SCAN's", "program": "The DFT code and BoltzTraP2 26.3.1"}, "notes": ["BoltzTraP2 interpolated the bands from 138 k-points that symmetry leaves distinct, and misses further points near the edges by about 1 meV.", "Each mass is that of one parabolic band with as many electrons and the same conductivity or Seebeck coefficient.", "The values without an axis are for grains of all orientations side by side.", "While one sign of carrier conducts, the coefficient depends on how the relaxation time changes with energy, and not on its length. The second set of values has scattering in proportion to the density of states, which in doped crystals missed measurements by more, nearly always falling short, and sometimes had the wrong sign.", "The highest power factor is sought among the dopings of 10¹⁷ to 10²¹ per cm³ that give the coefficient the carriers' own sign, and leave the Fermi level within 0.5 eV of the gap.", "Doping only moves the Fermi level in the static crystal's bands, which is crude at 10²¹ per cm³. Phonon drag and polarons are left out, and whether the crystal can be so doped or so heated isn't calculated.", "The remaining notes are on the crystal's structure and ground state.", "The gap of a halide in r²SCAN is typically 25 to 35% too narrow, by our tests."], "caution": "Some of these results are doubtful; see the notes after them.", "values": {"net_doping_per_cm3": [1e+18, 1e+19, 1e+20, 1e+21], "seebeck_coefficient_microvolt_per_K": {"300 K": [-418, -226, -76, null], "600 K": [-508, -312, -135, null], "900 K": [-562, -364, -178, null]}, "seebeck_coefficient_with_scattering_by_density_of_states_microvolt_per_K": {"300 K": [-370, -183, -51, null], "600 K": [-460, -266, -98, null], "900 K": [-513, -316, -136, null]}, "seebeck_coefficient_by_axis_microvolt_per_K": {"a": {"300 K": [-418, -226, -75, null], "600 K": [-508, -312, -134, null], "900 K": [-561, -364, -178, null]}, "b": {"300 K": [-419, -227, -76, null], "600 K": [-509, -313, -135, null], "900 K": [-562, -365, -179, null]}, "c": {"300 K": [-418, -226, -76, null], "600 K": [-508, -312, -135, null], "900 K": [-562, -364, -178, null]}}, "conductivity_over_relaxation_time_1e18_per_ohm_m_s": {"300 K": [0.05, 0.5, 4.8, null], "600 K": [0.049, 0.49, 4.8, null], "900 K": [0.048, 0.48, 4.7, null]}, "conductivity_over_relaxation_time_by_axis_1e18_per_ohm_m_s": {"a": {"300 K": [0.047, 0.47, 4.5, null], "600 K": [0.046, 0.46, 4.5, null], "900 K": [0.045, 0.45, 4.4, null]}, "b": {"300 K": [0.053, 0.53, 5.2, null], "600 K": [0.052, 0.52, 5.1, null], "900 K": [0.051, 0.51, 5.0, null]}, "c": {"300 K": [0.049, 0.49, 4.8, null], "600 K": [0.048, 0.48, 4.7, null], "900 K": [0.047, 0.47, 4.6, null]}}, "fermi_level_above_the_conduction_band_bottom_eV": {"300 K": [-0.06, 0.01, 0.13, null], "600 K": [-0.18, -0.05, 0.12, null], "900 K": [-0.31, -0.13, 0.09, null]}, "conductivity_mass_in_electron_masses": {"300 K": [0.56, 0.57, 0.58, null], "600 K": [0.58, 0.58, 0.59, null], "900 K": [0.59, 0.59, 0.6, null]}, "seebeck_mass_in_electron_masses": {"300 K": [0.56, 0.56, 0.56, null], "600 K": [0.56, 0.56, 0.57, null], "900 K": [0.57, 0.57, 0.57, null]}, "highest_power_factor_over_relaxation_time_1e10_W_per_m_K2_s": {"300 K": 3.1, "600 K": 8.7, "900 K": 16}, "doping_at_that_power_factor_per_cm3": {"300 K": 4e+19, "600 K": 1e+20, "900 K": 2e+20}, "seebeck_coefficient_at_that_power_factor_microvolt_per_K": {"300 K": -131, "600 K": -132, "900 K": -136}, "gap_of_these_bands_eV": 9.12}, "structure": {"cell": {"a": 3.942, "b": 14.403, "c": 5.61}, "sites": [["Sr", "4a", 0, 0.1578, 0], ["Mg", "4a", 0, 0.4156, 0.0532], ["F", "4a", 0, 0.0844, 0.5743], ["F", "4a", 0, 0.2984, 0.2457], ["F", "4a", 0, 0.3384, 0.7684], ["F", "4a", 0, 0.4659, 0.3888]], "relaxed_in": "r²SCAN", "starting_structure": "a measured one from the Crystallography Open Database"}, "ground_state": {"method": "r²SCAN", "program": "dft", "energy_above_hull_meV_per_atom": 18, "magnetic_order": "none"}, "notes_on_the_results": {"notes": ["The bands are r²SCAN's, corrected by a fit to HSE06's own levels at 42 k-points. Near the edges the fit misses a point that is left out of it by about 1 meV, on average.", "The bands have a gap of 9.12 eV, against a gap of 7.75 eV in r²SCAN with spin–orbit coupling.", "Within 0.3 eV of their bottom, the conduction bands have minima at Γ (one valley).", "A null Seebeck coefficient at one doping is where the Fermi level would lie over 0.5 eV beyond the gap, which wasn't calculated."], "on_the_method": {"known_error": "In our only tests with gaps over 1 eV in r²SCAN, on three oxides and TiCoSb, whose gaps reach 2.2 eV, it fell short of all 14 measured coefficients, typically by a third."}}, "run_times": {"this_property": ["r²SCAN+SOC single point with band energies, 4 runs (12 atoms, 60 k-points): from 12 s (bands at 12 k-points) to 32 s (bands at 98 k-points) on 16 vCPUs (AMD EPYC), summing to 82 s.", "Gaussian-process model of a hybrid's correction to the bands, 3 runs: 1 to 2 s each on 4 vCPUs (AMD EPYC), summing to 5 s.", "HSE06+SOC single point with band energies, 2 runs (12 atoms, 36 k-points, light settings): 2.4 min (bands at 12 k-points) and 2.4 min (bands at 18 k-points) on 16 vCPUs (AMD EPYC).", "BoltzTraP2, band interpolation and Boltzmann transport (12 atoms, 32 bands, 138 irreducible k-points): 14 s on 4 vCPUs (AMD EPYC).", "BoltzTraP2, band interpolation and search for valleys (12 atoms, 32 bands, 138 irreducible k-points): 5 s on 4 vCPUs (AMD EPYC).", "Together these used 1.7 vCPU-hours."]}}